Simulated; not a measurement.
{"formula": "SiC", "crystal": "3C-SiC", "space_group": "F-43m", "property": "how much a point defect lowers the lattice thermal conductivity", "of": {"defect": "Na on C's site", "site": "4c (0.25, 0.25, 0.25)", "charge": 3, "unpaired_electrons": 0, "guest's_distance_from_that_site_in_r²SCAN_Å": 1.0, "masses_amu": {"Na": 23.0, "C": 12.0}, "1e20_per_cm3_as_percent_of_the_atoms": 0.1}, "series": ["Defects on C's site in 3C-SiC, at a charge of +3, as scatterers of heat", "Na on C's site in 3C-SiC, at each charge, as a scatterer of heat", "Na on C's site in different crystals, at a charge of +3, as a scatterer of heat"], "method": {"programs": "VASP 6.6.1 for the forces, phono3py 4.13 for three-phonon scattering and the Boltzmann equation, FourPhonon 1.3 for four-phonon scattering, and our own scripts for the sum over the three lowest branches, isotope scattering (by Tamura's formula), relaxations, force constants and T-matrix", "steps": ["The defect's spin and starting structure were taken from a separate search of ours in VASP, among several structures. By that search's energies in r²SCAN, set against HSE06's band edges, this is its stable charge for Fermi levels from 0 to 1.07 eV above the valence-band top, in a gap of 2.23 eV.", "It was relaxed in r²SCAN in supercells of 64 and 216 sites, and from r²SCAN's structure in HSE06 and in PBEsol in 64, each at that method's own lattice constants, in a uniform background charge. Since one k-point can distort a defect in the small supercell, r²SCAN relaxed it there with 4 symmetric ones, and the force that one alone then leaves was taken out of the other two methods' relaxations. Its distances and stretching constants are given for the large supercell in r²SCAN, and for the small one in the other two.", "In each of those, force constants were calculated for the guest and its first neighbours, and for any far-moved or spin-bearing atoms and their neighbours, by moves of ±0.02 Å, with symmetry used for equivalent atoms. In r²SCAN's small supercell that was done for the nearest 20 atoms, out to about the second neighbours, and every method takes the outer ones' part from there. HSE06 and PBEsol take the change from the small supercell to the large one from r²SCAN. Further out, to about 8 Å, the change in the force constants comes from the defect's strain and the pure crystal's third-order constants.", "Each phonon's rate of scattering is the T-matrix's, which holds to all orders for one defect in an endless crystal (after Mingo and others, 2010). It's averaged over the defect's orientations, multiplied by the concentration, and added to the phonon's other rates. A rate that is given for a frequency is a weighted mean over the phonons within about 12% of it, each scaled to it as the fourth power (or within about 20% and as the square, for the pure crystal's). So near a sharp resonance it can be far from the rate at that very frequency. Mass and bonds interfere, so their separate parts don't add up to the whole. A resonance here is a frequency at which one scattering channel's phase shift rises through an odd multiple of π/2, where that channel scatters as strongly as it can. It may be sharp or very broad, and is counted only if the shift goes on by at least 0.1π before it falls back. The shifts are found with the crystal's spectrum smoothed over about 0.2% of its highest frequency, so a resonance that needs a sharper feature of that spectrum, such as a flat band's edge, isn't counted. In 200 tests on coarser grids of frequencies and wavevectors, 96% gave the same result within 3%. In the others the lowest resonance moved by up to 60%, or was found on only one grid.", "The pure crystal was relaxed in each method, at 0 K and with no thermal expansion. HSE06's was relaxed in r²SCAN with the hybrid's change in the forces and stress added, as found in a supercell of 64 atoms.", "Its harmonic force constants come from moving each atom by ±0.02 Å, in r²SCAN in a supercell of 216 atoms. HSE06's and PBEsol's are those, plus the method's own difference from r²SCAN in 64 atoms. Each supercell has one k-point, away from Γ, and a cutoff of 420 eV. The dipoles' long-range part has VASP's Born charges in PBEsol, and the electronic permittivity in r²SCAN from our DFT code. It's multiplied by 1.02 in HSE06 and 0.92 in PBEsol, as fitted to their distant force constants.", "Its third- and fourth-order constants were fitted to the forces in small, randomly shaken supercells, in r²SCAN and in PBEsol. HSE06 has no fit of its own. It takes r²SCAN's, with the third order multiplied by 1.02, the ratio of the two methods' cubic forces in one shaken supercell.", "The conductivity is the lattice's alone, with three-phonon, four-phonon and natural isotope scattering, and is a mean over directions unless one is named. Relaxation times were summed over a mesh of 29,791 wavevectors, except in the three lowest branches, which our own script summed over 6,000 distinct ones that crowd towards Γ. There the three- and four-phonon rates are interpolated, with the three-phonon ones near Γ calculated on meshes two and four times as fine. For longer waves than were calculated, both are taken to fall as the square of the frequency. What the full solution of the Boltzmann equation adds to the relaxation times' result was taken from a mesh of 9,261 wavevectors, and the tunnelling between branches was added."], "known_error": "This method missed our pass mark against measurements at 300 K. For 11 impurities that give few free carriers, r²SCAN's added thermal resistivity is typically off by a factor of 1.6, either way, where the mark was 1.5. The worst three are off by 2.5 to 3, and the conductivity itself typically by 22%. Of 21 pairs of their samples that differ clearly, 15 are in the right order. A twelfth impurity gave no result. It's much worse for dopants that give free carriers. For five in Si, 3C-SiC and GaN, the measured added resistivity is typically four times r²SCAN's, and can be far more, probably because the carriers' own scattering is left out. So these values aren't those of a crystal with that many free carriers. The change in the force constants is cut off beyond the nearest atoms, in every method alike. Against r²SCAN's own forces for a frozen sound wave, on ten dopants, that put the bonds' part of the scattering off by about 10% in the middle of the acoustic band, and by a typical factor of 1.5 (2.7 at worst) at the lowest frequencies tested, either way. Against published calculations of 12 defects, r²SCAN's added resistivity is within 40% for nine. For three shallow dopants it's about two to four times smaller than theirs, which we haven't explained."}, "results": {"r²SCAN": {"mean_conductivity_at_300_K_without_free_carriers_W_per_m_K": {"pure": 477, "1e17 per cm³": 467, "1e18 per cm³": 435, "1e19 per cm³": 327, "1e20 per cm³": 124, "1e21 per cm³": 24.3}, "defects_per_cm3_that_lower_it_by": {"a tenth": 1.2e+18, "half": 2.8e+19}, "with_1e20_defects_per_cm3": {"fall_at_300_K_percent": 74, "added_thermal_resistivity_at_300_K_m_K_per_kW": 6.0, "conductivity_at_300_K_with_part_of_the_scattering_W_per_m_K": {"the change of mass alone": 435, "the change of the bonds alone": 128}, "other_conductivities_W_per_m_K": {"at 200 K": {"pure": 921, "with_defects": 144}, "at 400 K": {"pure": 317, "with_defects": 108}, "at 600 K": {"pure": 190, "with_defects": 84.9}, "with boundaries that limit free paths to 20 nm, at 300 K": {"pure": 37.9, "with_defects": 27.6}, "with boundaries that limit free paths to 100 nm, at 300 K": {"pure": 115, "with_defects": 57.7}, "with boundaries that limit free paths to 1000 nm, at 300 K": {"pure": 282, "with_defects": 91.6}}, "below_which_half_of_the_heat_is_carried_by_relaxation_times_at_300_K": {"frequency_THz": {"pure": 5.7}, "free_path_nm": {"pure": 470}}, "mean_scattering_rates_of_phonons_at_300_K_per_ns": {"2 THz": {"by_the_defects": 640, "by_their_mass_alone": 0.01, "by_their_bonds_alone": 680, "in_the_pure_crystal": 1.9}, "3 THz": {"by_the_defects": 24, "by_their_mass_alone": 0.055, "in_the_pure_crystal": 9.2}, "4 THz": {"by_the_defects": 17, "by_their_mass_alone": 0.19, "by_their_bonds_alone": 21, "in_the_pure_crystal": 8.1}, "6 THz": {"by_the_defects": 41, "by_their_mass_alone": 1.3, "by_their_bonds_alone": 66, "in_the_pure_crystal": 25}, "8 THz": {"by_the_defects": 160, "by_their_mass_alone": 6.8, "by_their_bonds_alone": 140, "in_the_pure_crystal": 28}, "12 THz": {"by_the_defects": 150, "by_their_mass_alone": 6.2, "by_their_bonds_alone": 140, "in_the_pure_crystal": 100}}}, "lowest_resonance": {"frequency_THz": 1.9}, "the_guest's_neighbours": [{"to": "1 C", "distance_Å": 2.31, "stretching_constant_eV_per_Å2": 3.1}, {"to": "1 Si", "distance_Å": 2.33, "stretching_constant_eV_per_Å2": 8.1}, {"to": "2 Si", "distance_Å": 2.35, "stretching_constant_eV_per_Å2": 7.8}, {"to": "2 C", "distance_Å": 2.36, "stretching_constant_eV_per_Å2": 2.4}, {"to": "1 Si", "distance_Å": 2.92, "stretching_constant_eV_per_Å2": 1.6}], "C's_neighbours_in_the_pure_crystal": [{"to": "4 Si", "distance_Å": 1.89, "stretching_constant_eV_per_Å2": 10.0}], "principal_stiffnesses_against_moving_that_atom_alone_eV_per_Å2": {"Na": [4.8, 10.8, 12.5], "C in the pure crystal": [25.4, 25.4, 25.4]}}, "HSE06": {"mean_conductivity_at_300_K_without_free_carriers_W_per_m_K": {"pure": 517, "1e17 per cm³": 505, "1e18 per cm³": 467, "1e19 per cm³": 344, "1e20 per cm³": 124, "1e21 per cm³": 23.4}, "defects_per_cm3_that_lower_it_by": {"a tenth": 1.1e+18, "half": 2.4e+19}, "with_1e20_defects_per_cm3": {"fall_at_300_K_percent": 76, "added_thermal_resistivity_at_300_K_m_K_per_kW": 6.1, "conductivity_at_300_K_with_part_of_the_scattering_W_per_m_K": {"the change of mass alone": 469, "the change of the bonds alone": 128}, "other_conductivities_W_per_m_K": {"at 200 K": {"pure": 986, "with_defects": 140}, "at 400 K": {"pure": 344, "with_defects": 109}, "at 600 K": {"pure": 207, "with_defects": 86.9}, "with boundaries that limit free paths to 20 nm, at 300 K": {"pure": 39.1, "with_defects": 28.1}, "with boundaries that limit free paths to 100 nm, at 300 K": {"pure": 121, "with_defects": 58.7}, "with boundaries that limit free paths to 1000 nm, at 300 K": {"pure": 305, "with_defects": 93.3}}, "below_which_half_of_the_heat_is_carried_by_relaxation_times_at_300_K": {"frequency_THz": {"pure": 5.8}, "free_path_nm": {"pure": 510}}, "mean_scattering_rates_of_phonons_at_300_K_per_ns": {"2 THz": {"by_their_mass_alone": 0.01, "in_the_pure_crystal": 1.9}, "3 THz": {"by_their_mass_alone": 0.055, "in_the_pure_crystal": 8.5}, "4 THz": {"by_their_mass_alone": 0.19, "in_the_pure_crystal": 7.4}, "6 THz": {"by_their_mass_alone": 1.3}, "8 THz": {"by_the_defects": 170, "by_their_mass_alone": 6.9, "by_their_bonds_alone": 150, "in_the_pure_crystal": 28}, "12 THz": {"by_the_defects": 160, "by_their_mass_alone": 6.3, "by_their_bonds_alone": 150, "in_the_pure_crystal": 91}}}, "the_guest's_neighbours": [{"to": "3 Si", "distance_Å": 2.33, "stretching_constant_eV_per_Å2": 8.1}, {"to": "3 C", "distance_Å": 2.34, "stretching_constant_eV_per_Å2": 2.6}, {"to": "1 Si", "distance_Å": 2.89, "stretching_constant_eV_per_Å2": 1.8}], "C's_neighbours_in_the_pure_crystal": [{"to": "4 Si", "distance_Å": 1.88, "stretching_constant_eV_per_Å2": 10.5}], "principal_stiffnesses_against_moving_that_atom_alone_eV_per_Å2": {"Na": [5.0, 11.0, 11.6], "C in the pure crystal": [26.1, 26.1, 26.1]}}, "PBEsol": {"mean_conductivity_at_300_K_without_free_carriers_W_per_m_K": {"pure": 463, "1e17 per cm³": 459, "1e18 per cm³": 438, "1e19 per cm³": 338, "1e20 per cm³": 134, "1e21 per cm³": 29.5}, "defects_per_cm3_that_lower_it_by": {"a tenth": 2.3e+18, "half": 3.3e+19}, "with_1e20_defects_per_cm3": {"fall_at_300_K_percent": 71, "added_thermal_resistivity_at_300_K_m_K_per_kW": 5.3, "conductivity_at_300_K_with_part_of_the_scattering_W_per_m_K": {"the change of mass alone": 422, "the change of the bonds alone": 137}, "other_conductivities_W_per_m_K": {"at 200 K": {"pure": 892, "with_defects": 160}, "at 400 K": {"pure": 306, "with_defects": 115}, "at 600 K": {"pure": 182, "with_defects": 89.4}, "with boundaries that limit free paths to 20 nm, at 300 K": {"pure": 37.5, "with_defects": 27.5}, "with boundaries that limit free paths to 100 nm, at 300 K": {"pure": 113, "with_defects": 57.6}, "with boundaries that limit free paths to 1000 nm, at 300 K": {"pure": 279, "with_defects": 91.3}}, "below_which_half_of_the_heat_is_carried_by_relaxation_times_at_300_K": {"frequency_THz": {"pure": 5.5}, "free_path_nm": {"pure": 510}}, "mean_scattering_rates_of_phonons_at_300_K_per_ns": {"2 THz": {"by_their_mass_alone": 0.012, "in_the_pure_crystal": 2.6}, "3 THz": {"by_the_defects": 34, "by_their_mass_alone": 0.065, "in_the_pure_crystal": 8.7}, "4 THz": {"by_the_defects": 74, "by_their_mass_alone": 0.23, "by_their_bonds_alone": 27, "in_the_pure_crystal": 7.2}, "6 THz": {"by_the_defects": 51, "by_their_bonds_alone": 45, "in_the_pure_crystal": 25}, "8 THz": {"by_the_defects": 150, "by_their_mass_alone": 8.2, "by_their_bonds_alone": 140, "in_the_pure_crystal": 32}, "12 THz": {"by_the_defects": 150, "by_their_mass_alone": 5.2, "by_their_bonds_alone": 140, "in_the_pure_crystal": 100}}}, "lowest_resonance": {"frequency_THz": 2.2}, "the_guest's_neighbours": [{"to": "3 Si", "distance_Å": 2.35, "stretching_constant_eV_per_Å2": 7.5}, {"to": "2 C", "distance_Å": 2.4, "stretching_constant_eV_per_Å2": 1.9}, {"to": "1 C", "distance_Å": 2.42, "stretching_constant_eV_per_Å2": 1.7}, {"to": "1 Si", "distance_Å": 2.87, "stretching_constant_eV_per_Å2": 1.8}], "C's_neighbours_in_the_pure_crystal": [{"to": "4 Si", "distance_Å": 1.89, "stretching_constant_eV_per_Å2": 10.1}], "principal_stiffnesses_against_moving_that_atom_alone_eV_per_Å2": {"Na": [3.6, 9.8, 10.1], "C in the pure crystal": [24.3, 24.3, 24.3]}}}, "structure": {"host": {"cell_in_Å": {"r²SCAN": {"a": 4.354}, "HSE06": {"a": 4.344}, "PBEsol": {"a": 4.358}}, "sites_in_r²SCAN": [["Si", "4a", 0.0, 0.0, 0.0], ["C", "4c", 0.25, 0.25, 0.25]], "starting_structure": "a measured one from the Crystallography Open Database"}, "the_guest's_place_in_r²SCAN_as_fractions_of_the_cell": [0.386, 0.391, 0.37], "nearby_atoms_in_r²SCAN_in_Å_from_the_guest_with_x_along_a_and_y_in_the_plane_of_a_and_b": [["Na", 0.0, 0.0, 0.0], ["C", 1.6, 1.58, -0.56], ["Si", 0.81, 0.79, -2.04], ["Si", -2.07, 0.73, 0.83], ["C", -0.62, 1.56, 1.65], ["Si", 0.74, -2.08, 0.82], ["C", 1.58, -0.64, 1.64], ["Si", 0.48, 2.7, 0.55], ["Si", 2.72, 0.46, 0.55], ["Si", 0.48, 0.46, 2.78], ["Si", -1.7, -1.73, -1.62], ["C", -0.61, 1.61, -2.75], ["C", 1.63, -0.64, -2.75], ["C", -2.82, 1.61, -0.55], ["C", 1.63, -2.85, -0.55], ["C", -2.83, -0.64, 1.71]]}, "notes": {"on all the methods": ["These values are for this defect alone, spread at random, with no clusters or precipitates. The higher concentrations may be far more than the crystal can dissolve.", "A charged defect comes with free carriers or with other defects that balance its charge, and their own scattering is left out, as is any heat that carriers conduct. For a shallow dopant, the free carriers can scatter more than the dopant does.", "The charge's pull on the ions is included only within the supercell. In 16 tests in r²SCAN, carrying it on to 11 Å by Coulomb's law typically raised the added resistivity by about 10% (from −4 to +21%), so it's probably a little low here, unless other charges screen that pull. The rates at the lowest frequencies typically rose by half, and at most nearly threefold, while some others fell. In 56 more tests it moved the lowest resonance by over 10% in about a tenth, and at most by a factor of two.", "In r²SCAN the guest has moved 1.0 Å off the site of the C that it replaces, so it isn't a plain substitution.", "Spin–orbit coupling is left out.", "In r²SCAN, the added resistivity at 1e20 per cm³ changes by 8.1% without the finest mesh of wavevectors, by relaxation times, and by 0.22% if the second neighbours' own force constants come from the strain alone.", "In the small supercell, one k-point leaves a force of up to 0.18 eV/Å in r²SCAN on the structure that was relaxed with several. So the defect feels its periodic images strongly there, and the other methods' differences from r²SCAN are less sure.", "The pure crystal's own force constants and scattering rates were calculated once beforehand, in 93 core-hours, which the runs below leave out.", "VASP prints its BRMIX warning once in a charged cell's first, rough run, since that starts from neutral atoms' density. That one is harmless."], "on r²SCAN": ["The guest is held so loosely that it would move by 0.16 Å (root mean square) along its softest direction at 300 K, against 0.04 Å in the pure crystal. Harmonic force constants describe that poorly, so these values are rough."], "on HSE06": ["The guest is held so loosely that it would move by 0.17 Å (root mean square) along its softest direction at 300 K, against 0.04 Å in the pure crystal. Harmonic force constants describe that poorly, so these values are rough."], "on PBEsol": ["One distortion of the atoms around the defect is nearly unstable, with 4.6% of its stiffness in the pure crystal. Small errors in the force constants then matter much, so these values are rough."]}, "run_times": ["r²SCAN relaxation in VASP, 4 runs (64 to 216 atoms): 124 to 1,524 s each on 32 vCPUs (AMD EPYC, Intel Xeon).", "r²SCAN relaxation in VASP (64 atoms): 150 s on 16 vCPUs (AMD EPYC).", "r²SCAN force constants in VASP, 2 runs (64 atoms): 670 to 1,849 s each on 16 vCPUs (AMD EPYC).", "the change in the force constants, and the supercell's stability, 4 runs: 1 to 2 s each on 4 vCPUs (AMD EPYC, Intel Xeon).", "r²SCAN force constants in VASP, 14 runs (216 atoms): 705 to 1,305 s each on 32 vCPUs (AMD EPYC, Intel Xeon).", "the T-matrix, and the Boltzmann equation in phono3py, 3 runs: 293 to 486 s each on 16 vCPUs (AMD EPYC, Intel Xeon).", "the scattering's phase shifts, for any resonances, 3 runs: 79 to 103 s each on 16 vCPUs (AMD EPYC).", "HSE06 relaxation in VASP (64 atoms): 184 s on 16 vCPUs (AMD EPYC).", "HSE06 force constants in VASP (64 atoms): 1,338 s on 16 vCPUs (AMD EPYC).", "PBEsol relaxation in VASP (64 atoms): 68 s on 16 vCPUs (AMD EPYC).", "PBEsol force constants in VASP (64 atoms): 876 s on 16 vCPUs (Intel Xeon)."]}